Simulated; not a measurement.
{"formula": "ZnSnP2", "space_group": "P-4m2", "property": "orbital make-up of the electronic states", "method": {"name": "r²SCAN, with Löwdin's projections of the states", "program": "our DFT code", "known_error": "In our tests on 61 crystals, our DFT code and VASP agreed within 0.05 eV on a centre and 1 point on a share nine times in ten, but another choice of orbitals often changes a share by 10 to 60% of itself, and typically moves a centre by 0.1 eV, or by 0.3 for an early metal's d and 0.7 for a metal's p."}, "notes": ["Our DFT code projects the states on free atoms' orbitals, made orthogonal by Löwdin's method, and our own script averages over energy, so counts and shares are approximate.", "A shell's centre is the mean energy of the middle 80% of its filled states, over all its element's atoms, and its marks are the means around their 10% and 90% points. Its count includes its share of the bonds, so a formally empty shell has one too.", "In our tests against measurement (in arXiv:1505.05245 and arXiv:2007.11150), r²SCAN put the d states of Zn and Cd 1.6 to 3.2 eV too high.", "Energies are from the valence-band top, and states are counted down to −17 eV. A shell may have gaps between its marks, so its centre is a mean and needn't be a level. Weight in a distant band can pull a mark far out, and the centre too.", "The shares of the highest filled and the lowest empty state are means over any states that are degenerate with them. Those within 0.3 eV can differ, since a flatter band nearby can outweigh that state.", "The rest of the states lies in shells that aren't named, such as most elements' outer s, or in no orbital, as between the atoms. Most metals' empty p shells aren't projected on, so their neighbours' counts and shares take in part of that weight.", "These states are calculated without spin–orbit coupling, which would split Sn 5p."], "structure": {"cell": {"a": 4.004, "c": 5.634}, "sites": [["Zn", "1a", 0, 0, 0], ["Sn", "1c", 0.5, 0.5, 0.5], ["P", "2g", 0, 0.5, 0.2269]], "relaxed_in": "r²SCAN", "starting_structure": "a calculated one from the Alexandria database"}, "values": {"filled_shells": {"Zn 3d": {"electrons_per_atom": 10.0, "centre_eV": -6.84, "lower_mark_eV": -7.2, "upper_mark_eV": -6.3}, "Sn 5s": {"electrons_per_atom": 1.3, "centre_eV": -8.38, "lower_mark_eV": -12.1, "upper_mark_eV": -5.0}, "Sn 5p": {"electrons_per_atom": 2.2, "centre_eV": null, "lower_mark_eV": null, "upper_mark_eV": -1.9}, "P 3p": {"electrons_per_atom": 4.1, "centre_eV": -2.93, "lower_mark_eV": -6.5, "upper_mark_eV": -0.9}}, "shares_within_0.3_eV_of_the_valence_band_top_percent": {"P 3p": 86, "Zn 3d": 4, "Sn 5p": 4, "the rest": 5}, "shares_within_0.3_eV_of_the_conduction_band_bottom_percent": {"P 3p": 34, "Sn 5s": 34, "Sn 5p": 10, "Zn 3d": 1, "the rest": 21}, "shares_of_the_highest_filled_state_percent": {"P 3p": 91, "Zn 3d": 4, "Sn 5p": 2, "the rest": 3}, "shares_of_the_lowest_empty_state_percent": {"Sn 5s": 37, "P 3p": 32, "Sn 5p": 9, "the rest": 21}}, "ground_state": {"method": "r²SCAN", "program": "our DFT code", "energy_above_hull_meV_per_atom": 0, "magnetic_order": "none"}, "notes_on_the_results": {"notes": ["Part of Sn 5p lies far down, among the s bands, which pull its lower mark down to −11.0 eV, and can pull its centre too, which comes out at −4.84 eV, so neither is given as a value.", "The remaining notes are on the crystal's structure and ground state.", "At its size, the gap in r²SCAN is typically 20 to 40% too narrow, by our tests, and can be under half the real one."]}, "run_times": {"this_property": ["Our DFT code, r²SCAN single point with density of states (4 atoms, 245 k-points, 1,960-point k-mesh for the density of states): 13 s on 4 vCPUs (AMD EPYC)."]}}